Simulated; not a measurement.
{"formula": "CdMoTeO6", "space_group": "P-42_1m", "property": "point defect", "of": {"defect": "O vacancy", "site": ["O", "4e", 0.1821, 0.6821, 0.4321]}, "method": {"name": "DD-RSH-CAM supercell at one k-point, with the atoms held where r²SCAN+rVV10 left them after a search in PBEsol, and corrected for its size", "program": "VASP 6.6.1, with our DFT code for the band gap and the permittivities, and pydefect 0.10.1 for the correction", "known_error": "Seven anion vacancies' levels were 0.2 eV from measured ones on average."}, "notes": ["The remaining notes are on the crystal's structure and ground state.", "In a wide-gap oxide of Ti, V, Nb, Ta, Mo or W, the gap in r²SCAN+rVV10 is typically 0 to 15% below the measured edge of absorption, by our tests."], "caution": "Some of these results are doubtful; see the notes after them.", "values": {"host_band_gap_eV": 5.23, "stable_charges": null, "transition_levels": [{"charges": "+2/+1", "above_valence_band_eV": 2.93, "below_conduction_band_eV": 2.3}, {"charges": "+1/-1", "above_valence_band_eV": null, "below_conduction_band_eV": null}, {"charges": "-1/-2", "above_valence_band_eV": null, "below_conduction_band_eV": null}]}, "structure": {"cell": {"a": 5.261, "c": 8.991}, "sites": [["Cd", "2a", 0, 0, 0], ["Mo", "2c", 0, 0.5, 0.3155], ["Te", "2c", 0, 0.5, 0.7383], ["O", "4e", 0.1821, 0.6821, 0.4321], ["O", "4e", 0.2823, 0.7823, 0.7869], ["O", "4e", 0.306, 0.806, 0.1258]], "relaxed_in": "r²SCAN+rVV10", "starting_structure": "a measured one from the Crystallography Open Database"}, "ground_state": {"method": "r²SCAN+rVV10", "program": "our DFT code", "energy_above_hull_meV_per_atom": 9, "magnetic_order": "none"}, "notes_on_the_results": {"notes": ["Charges from +2 to −2 were calculated, in a supercell of 72 atoms whose images lie 10.5 Å apart. There, at one mean-value k-point, away from Γ, VASP relaxed eleven defect structures with PBEsol, and then, with r²SCAN+rVV10, the best at each charge that the defect held. A relaxation stops, often at its first step in the second functional, once it is predicted to gain under 4 meV more in the first or 8 meV in the second, and that gain is counted. One that runs out of steps may have up to 50 meV left. The size correction (after Kumagai and Oba) uses a static permittivity of 8 to 31 by axis. Of three sites it is on the one that is lowest at a charge of +2, by 0.03 and 0.71 eV in PBEsol. Its other charges were started only there, and on another site its levels may differ.", "VASP then ran DD-RSH-CAM on six of the defect's structures and on the perfect cell, with the atoms held. Those are the states that were stable in r²SCAN or might become so, and the hybrid hasn't tested any other charge. The valence-band top is the perfect cell's highest level, moved by r²SCAN's step from its k-point to the true top, and the gap of 5.2 eV is DD-RSH-CAM's by our DFT code. These values leave out spin–orbit coupling, which narrows the ground state's gap by 0.03 eV. DD-RSH-CAM's share of exact exchange falls from 100% at short range to 22% at long range, which is the inverse of the crystal's electronic permittivity, and is half way between at 0.3 Å. Where a band edge is made of d levels whose shell isn't full, DD-RSH-CAM's gap can be far too wide: by 1 to 3 eV in the monoxides from MnO to NiO (Liu et al., 2020, J. Phys.: Condens. Matter 32, 015502). In our tests it is 0.7 eV too wide in TiO₂, whose shell is empty, and in LiCoO₂, whose cobalt has no moment, it is 6.5 eV where HSE06 gives 4.2.", "The study in r²SCAN has these doubts. At a charge of −1, but for the move of the conduction-band bottom to HSE06's, electrons are bound hardly more deeply than in the perfect crystal, if at all, and may lie on the host. So that charge isn't counted. The closed shell at a charge of 0 came out unstable beside a stable open one, from whose structure it wasn't started. So a lower form or spin of it may have been missed, and its energy and levels aren't settled. By this method an electron also traps itself in the perfect crystal, by 0.66 eV, so no more than the rest of its depth binds it to the defect. Whether a charge more negative than 0 is stable isn't known, since that turns on an energy that this method can't give. The hybrid ran only on its structures, so a level beside a charge of 0 and −1 isn't settled here either.", "As the Fermi level rises through the gap, the defect's charge seems to go from +2 to +1, then −1, then −2. (+2/+1) lies 2.93 eV above the valence-band top and 2.30 eV below the conduction-band bottom. (+1/−1) isn't settled, and came out 4.57 eV above the valence-band top and 0.66 eV below the conduction-band bottom. It takes more than one electron at once (negative U), and there the charge 0 lies 0.21 eV higher. (−1/−2) isn't settled, and came out 4.64 eV above the valence-band top and 0.59 eV below the conduction-band bottom.", "Counting from the valence-band top, the study from r²SCAN+rVV10's energies, in HSE06's gap of 4.3 eV, has (+2/+1) at 2.57 eV; (+1/−1) unsettled at 3.94 eV; (−1/−2) at 3.98 eV. That puts (+2/+1) 1.75 eV and (−1/−2) 0.34 eV below HSE06's conduction-band bottom. That study's energy at a charge of +1 isn't plain r²SCAN's, whose self-interaction tends to spread a carrier. The trapped electron's energy is taken from its orbital, as calculated in the same structure without that carrier. Not all of that study's levels are settled.", "At a charge of +2, its nearest Mo (at first 1.71 Å away) moves about 0.75 Å outwards. At a charge of +1, with one unpaired electron and 81% of the atoms' spin on one Mo, its nearest Mo (at first 1.71 Å away) moves about 0.7 Å outwards. At a charge of −1, with one unpaired electron and 77% of the atoms' spin on one Mo, one O atom nearby moves 2.3 Å, into the empty site (so that the vacancy is then on that atom's site), and then has 1 Mo at 1.70 Å. At a charge of −2, its nearest Mo (at first 1.71 Å away) moves about 0.05 Å outwards.", "At a charge of +1, DD-RSH-CAM leaves a force of 2.2 eV/Å, net of any in the perfect cell, on an atom, so that state might gain up to some tenths of an eV by relaxing. With self-interaction taken out, the study in r²SCAN traps an electron 1.75 eV from the conduction-band bottom, at a charge of +1. Methods can differ by half an eV or more on such a carrier, even on one structure.", "At a charge of −1 the vacancy has moved from the site that is named to a neighbouring one, which may be of another kind. Only the nearest neighbours are listed, so longer bonds may be left out."]}, "run_times": {"this_property": ["Our DFT code, r²SCAN DFPT permittivity and Born charges with their ground state (18 atoms, 36 k-points, further k-points of its own for the field's response): 14 s on 16 vCPUs (Intel Xeon).", "Our DFT code, RPA@r²SCAN dielectric matrix at one q-point with its ground state (18 atoms, 4 k-points, 1,038 empty bands, 150 eV screening cutoff): 19 s on 16 vCPUs (AMD EPYC).", "Our DFT code, DD-RSH-CAM single point (18 atoms, 32 k-points): 46 s on 16 vCPUs (Intel Xeon).", "Our DFT code, DD-RSH-CAM's screened stand-in single point with band energies (18 atoms, 32 k-points, bands at 3 k-points): 86 s on 16 vCPUs (Intel Xeon).", "Our DFT code, r²SCAN single point, 2 runs (18 atoms): 18 s (36 k-points) and 24 s (150 k-points) on 4 vCPUs (AMD EPYC).", "Our DFT code, r²SCAN single point with band energies, 3 runs (18 atoms, 36 k-points): from 20 s (bands at 29 k-points) to 32 s (bands at 45 k-points) on 4 vCPUs (AMD EPYC), summing to 72 s.", "Our DFT code, HSE06 single point with band energies (18 atoms, 32 k-points, bands at 3 k-points): 69 s on 16 vCPUs (AMD EPYC).", "Our DFT code, r²SCAN single point with band energies (18 atoms, 72 k-points, bands at 4 k-points): 15 s on 4 vCPUs (AMD EPYC).", "Our DFT code, r²SCAN DFPT Γ-point phonons, permittivity and Born charges with their ground state (18 atoms, 36 k-points, further k-points of its own for the field's response): 37 s on 16 vCPUs (AMD EPYC).", "pydefect, finite-size charge corrections, 23 runs: 2 to 5 s each on 4 vCPUs, summing to 59 s.", "Its runs, timed or not, include those on the perfect crystal, and the semilocal search for the defect's structures."]}}